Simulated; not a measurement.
{"material": "amorphous HfO₂", "defect": "S in place of Hf", "method": "These results are calculated by density functional theory, in the hybrid HSE06 unless a key names another functional. The film is modelled by 6 periodic cells, with no surface, which were chosen from 12 for a low energy and a wide gap. First the learned potential PET-MAD-S 1.6 quenched them from the melt at about 70 K/ps, with springs to keep hot anions from pairing. r²SCAN then aged each by keeping whichever of over 100 local disturbances lowered it, and r²SCAN+rVV10 relaxed it to zero stress. Plain r²SCAN then relaxed its atoms once more. Each site is a random Hf atom of a cell. The film only relaxes about the defect, and isn't melted or annealed with it, so an impurity that was there during growth may be bonded otherwise. Our plane-wave PAW DFT code relaxed each charge at fixed volume and spin, first in r²SCAN (500 eV) from distorted starts and from the neighbouring charges' structures, and then in HSE06 (450 eV) from the best of those, at Γ. Spin–orbit coupling and zero-point motion are left out. Charged cells have Kumagai and Oba's correction, and vertical levels that of Gake et al., both in our own code, with the film's dielectric constants from perturbation theory in r²SCAN, at Γ in one to three of its cells.", "known_error": "In our tests, mostly on vacancies, H and main-group guests in oxides and nitrides, a site's thermodynamic level in HSE06 moved by 0.05 eV in VASP at the same structures (root mean square), by 0.2 in a cell four times as large, and by 0.2 with 60% more starts, which moved a mean of six sites by 0.1. Most hardly moved, and a few by 1 eV or more. Those starts moved HSE06's vertical levels by 0.4 eV, and formation energies in both HSE06 and r²SCAN by 0.2, apart from two sites in Si₃N₄. Where we compared them, HSE06's gaps of such cells lay from about 1.5 eV under measured ones (SiO₂ and AlN) to about 1 over (Nb₂O₅), so whether a level near an edge is in a real film's gap isn't settled.", "check_against_measurements": "In HSE06, eleven vertical levels in amorphous oxides were 0.9 eV from measured absorption, photoemission and detrapping energies (root mean square), which misses our bar of 0.6, though an absorption also has the attraction that these leave out. The error in a change was 1.2 eV, against 2.1 for predicting none. HSE06's thermodynamic levels in two silicate glasses failed against redox potentials in melts: under 80% of pairs were in order, and changes were worse than predicting none. A melt compensates each charge and these cells don't, and the errors follow the defect's charge, by about 1 eV for each unit.", "definitions": "A level is the Fermi level at which two relaxed charges are equal in energy, whatever barrier lies between them. A vertical level keeps the atoms of its first charge, and has no attraction between electron and hole. Each method's edges are its own highest filled and lowest empty levels of the same cell with nothing added. They can be tail states, and they and the film's own traps can lie on the miscoordinated atoms that a fast quench leaves. U is the level at which a charge gains an electron less that at which it loses one. It is given only at sites where every carrier is on or beside the defect, and the spin on the S changes in both steps with no bond between anions made or broken, so its mean needn't be the difference of the mean levels. A carrier counts as spread if under about half of it lies in a sphere of 15 atoms' volume. So small a cell can't hold a shallow, hydrogen-like state. A state with no unpaired electron is spin-restricted. Each method has its own state of each charge, which is the lowest that it found, except that one with a spread carrier has to be 0.7 eV lower to count, and one with a carrier trapped elsewhere 0.5 eV. Charges that weren't tried can be lower, as the film itself can trap further carriers. A bond is any contact within 0.45 Å of the covalent radii's sum that no third atom bridges at over 80°. Formation energies have the Fermi level at the method's own valence edge, and exchange atoms with orthorhombic S₈ and hcp Hf. They leave out what the glass itself gained, where undoing the defect shows a gain. If the S held all the change, its formal valence would be the charge plus 4. An atom's spin or share is that in its Voronoi cell.", "charges_tried": ["+2", "+1", "0", "−1"], "site": "5 of 6", "place_angstrom": [5.89, 2.84, 9.09], "bonds_of_the_Hf_that_was_there_in_r2scan": "O at 1.89, O at 2.03, O at 2.05, O at 2.11, O at 2.15 Å", "the_host_cells_atoms_by_number_of_bonds_in_r2scan": {"Hf": {"5": 1, "6": 17, "7": 16, "8": 1, "9": 1}, "O": {"2": 2, "3": 48, "4": 22}}, "structure_before_relaxing_made_from_the_r2scan_host": {"lattice_angstrom": [[11.121, 0.202, -0.323], [0.203, 11.042, -0.149], [-0.323, -0.149, 10.817]], "positions_angstrom": {"Hf1": [4.98, 5.27, 3.17], "Hf2": [10.66, 5.91, 9.07], "Hf3": [10.78, 9.32, 4.62], "Hf4": [8.72, 0.39, 9.89], "Hf5": [2.32, 7.56, 9.04], "Hf6": [1.1, 0.61, 3.82], "Hf7": [9.4, 3.11, 7.99], "Hf8": [2.0, 3.44, 8.98], "Hf9": [10.93, 4.09, 4.29], "Hf10": [3.6, 10.79, 1.56], "Hf11": [7.27, 9.58, 3.83], "Hf12": [7.41, 6.51, 8.43], "Hf13": [3.95, 2.83, 0.96], "Hf14": [3.06, 3.45, 5.33], "Hf15": [5.07, 8.08, 0.46], "Hf16": [4.77, 7.04, 6.09], "Hf17": [9.9, 5.91, 1.85], "Hf18": [1.32, 6.04, 6.31], "Hf19": [1.15, 1.34, 0.29], "Hf20": [9.69, 2.65, 1.61], "Hf21": [2.74, 8.35, 3.7], "Hf22": [10.43, 8.99, 8.41], "Hf23": [6.66, 0.23, 1.15], "Hf24": [2.11, 5.66, 0.87], "Hf25": [8.87, 1.4, 5.24], "Hf26": [3.83, 10.67, 5.91], "Hf27": [0.79, 0.04, 7.75], "Hf28": [7.2, 9.42, 6.94], "Hf29": [5.41, 1.33, 4.02], "Hf30": [8.52, 8.48, 0.38], "Hf31": [6.93, 5.32, 0.62], "Hf32": [4.43, 10.72, 9.2], "Hf33": [6.43, 3.91, 5.71], "Hf34": [0.59, 8.79, 1.26], "Hf35": [8.18, 6.65, 5.09], "O36": [8.67, 4.35, 1.07], "O37": [10.14, 7.97, 1.64], "O38": [5.57, 1.1, 10.1], "O39": [9.6, 5.77, 3.84], "O40": [1.12, 7.64, 5.08], "O41": [0.56, 7.69, 10.29], "O42": [5.56, 6.47, 1.66], "O43": [5.19, 10.17, 0.38], "O44": [9.01, 8.42, 4.2], "O45": [1.25, 2.38, 4.8], "O46": [3.94, 3.25, 9.78], "O47": [5.96, 7.8, 7.59], "O48": [0.91, 9.47, 3.23], "O49": [6.46, 4.76, 9.46], "O50": [1.7, 5.43, 9.55], "O51": [2.92, 0.15, 7.9], "O52": [0.31, 6.98, 7.92], "O53": [10.58, -0.02, 9.11], "O54": [3.12, 10.57, 3.61], "O55": [3.07, 6.75, 7.3], "O56": [9.07, 7.45, 9.44], "O57": [3.5, 6.95, 0.02], "O58": [9.49, 2.67, 3.74], "O59": [3.82, 1.52, 5.39], "O60": [0.0, 3.83, 8.78], "O61": [4.81, 3.33, 3.99], "O62": [5.56, 10.47, 4.6], "O63": [1.73, 7.18, 2.15], "O64": [0.06, 5.55, 0.54], "O65": [4.97, 1.23, 2.02], "O66": [7.13, 9.21, 1.81], "O67": [4.55, 5.03, 5.66], "O68": [10.21, 1.58, 6.78], "O69": [8.44, 3.38, 6.28], "O70": [6.57, 8.01, 5.03], "O71": [6.51, 7.24, 10.26], "O72": [10.36, 2.31, -0.39], "O73": [5.53, 10.49, 7.42], "O74": [10.8, 5.14, 6.0], "O75": [7.87, 2.03, 8.84], "O76": [2.0, 3.34, 0.27], "O77": [7.16, 0.42, 3.14], "O78": [8.53, 7.67, 6.91], "O79": [7.39, 10.06, 10.35], "O80": [1.75, 4.89, 4.66], "O81": [3.7, 8.69, 5.56], "O82": [8.36, -1.0, 8.35], "O83": [6.99, 5.67, 6.59], "O84": [2.42, 1.56, 2.18], "O85": [3.38, 4.58, 2.01], "O86": [4.05, 6.82, 4.01], "O87": [1.18, 1.61, 9.02], "O88": [6.84, 5.29, 4.09], "O89": [5.77, 3.83, 1.31], "O90": [3.92, 8.78, 2.04], "O91": [2.39, 3.99, 7.09], "O92": [8.87, 5.04, 8.53], "O93": [8.27, 1.39, 0.86], "O94": [10.12, 9.84, -0.04], "O95": [8.08, 10.58, 5.48], "O96": [11.11, 1.24, 1.8], "O97": [1.44, 9.28, 8.47], "O98": [1.82, 10.35, 0.72], "O99": [5.49, 3.0, 7.24], "O100": [10.67, 9.74, 6.53], "O101": [1.69, 10.79, 5.66], "O102": [6.91, 2.06, 5.01], "O103": [10.45, 11.26, 4.11], "O104": [3.31, 0.96, -0.1], "O105": [8.13, 6.72, 1.45], "O106": [3.96, 8.71, 9.39], "O107": [11.02, 4.19, 2.27], "S108": [5.89, 2.84, 9.09]}}, "gap_in_hse06_ev": 5.72, "gap_in_r2scan_ev": 4.56, "levels": [{"charges": "+2/+1", "above_valence_edge_in_hse06_ev": 3.9, "below_conduction_edge_in_hse06_ev": 1.81, "above_valence_edge_in_r2scan_ev": 2.8}, {"charges": "+1/0", "above_valence_edge_in_hse06_ev": 0.99, "below_conduction_edge_in_hse06_ev": 4.73, "above_valence_edge_in_r2scan_ev": 0.34}, {"charges": "0/−1", "above_valence_edge_in_hse06_ev": 4.28, "below_conduction_edge_in_hse06_ev": 1.44, "above_valence_edge_in_r2scan_ev": 3.41}, {"charges": "+2/0", "above_valence_edge_in_hse06_ev": 2.44, "below_conduction_edge_in_hse06_ev": 3.27, "above_valence_edge_in_r2scan_ev": 1.57}], "vertical_levels": [{"from_charge": "+1", "to_charge": "+2", "above_valence_edge_in_hse06_ev": -0.37, "below_conduction_edge_in_hse06_ev": 6.09, "notes_on_hse06": ["Here it lies within the valence band."]}, {"from_charge": "+1", "to_charge": "0", "above_valence_edge_in_hse06_ev": 2.73, "below_conduction_edge_in_hse06_ev": 2.98}, {"from_charge": "−1", "to_charge": "0", "above_valence_edge_in_hse06_ev": 0.81, "below_conduction_edge_in_hse06_ev": 4.91}], "u_by_charge_in_hse06_ev": {"+1": -2.91, "0": 3.29}, "gained_by_the_glass_itself_in_r2scan_ev": 0.01, "states_in_hse06": [{"charge": "+2", "unpaired_electrons": 0, "lowest_of_the_charges_tried_at_fermi_levels": "below 2.44 eV", "formation_energy_in_r2scan_ev": 4.62, "correction_included_in_hse06_ev": -0.24, "bonds_of_the_added_S": "O at 1.45, O at 1.46, O at 1.48, O at 1.50 Å", "unpaired_electrons_tried_in_either_method": [0], "starts": {"HSE06": 1, "r²SCAN": 13}, "largest_force_ev_per_angstrom": 0.019, "relaxed_positions_of_atoms_that_moved_over_0.15_angstrom": {"Hf3": [10.74, 9.39, 4.47], "Hf4": [8.79, 0.24, 9.96], "Hf7": [9.93, 2.92, 8.11], "Hf9": [10.58, 4.14, 4.48], "Hf12": [7.58, 6.49, 8.37], "Hf14": [2.9, 3.38, 5.39], "Hf16": [4.63, 7.06, 6.15], "Hf18": [1.03, 6.39, 6.24], "Hf22": [10.38, 8.92, 8.26], "Hf23": [6.75, 0.16, 1.3], "Hf29": [5.52, 1.45, 4.08], "Hf31": [6.86, 5.17, 0.53], "Hf33": [6.24, 4.09, 5.78], "Hf35": [8.33, 6.61, 5.14], "O38": [5.65, 1.42, 9.58], "O39": [9.17, 5.52, 3.65], "O40": [1.13, 7.78, 4.9], "O46": [3.78, 3.65, 10.16], "O47": [6.0, 7.64, 7.56], "O49": [6.55, 3.67, 9.69], "O53": [10.66, -0.24, 9.25], "O55": [2.86, 6.8, 7.24], "O58": [9.28, 2.6, 3.63], "O60": [0.19, 4.11, 8.33], "O61": [4.8, 3.47, 4.2], "O67": [4.53, 5.01, 6.16], "O68": [10.05, 1.19, 7.0], "O69": [9.44, 3.32, 6.06], "O70": [6.61, 8.09, 5.16], "O71": [6.29, 6.67, 10.01], "O72": [10.27, 2.25, -0.62], "O74": [10.27, 5.95, 5.67], "O75": [7.78, 1.91, 8.62], "O76": [1.84, 3.23, 0.31], "O77": [7.24, 0.47, 3.26], "O80": [1.45, 4.81, 5.16], "O83": [7.41, 5.4, 6.68], "O85": [3.25, 4.59, 2.15], "O86": [3.97, 6.72, 4.11], "O87": [0.87, 1.72, 8.93], "O88": [6.65, 5.43, 4.3], "O89": [5.72, 3.91, 1.62], "O90": [4.1, 8.81, 2.02], "O91": [2.75, 3.21, 7.26], "O92": [8.94, 4.89, 8.79], "O94": [10.04, 9.98, 0.31], "O99": [5.8, 2.84, 7.61], "O100": [10.71, 9.63, 6.42], "O102": [6.94, 2.24, 5.25], "O105": [8.11, 6.66, 1.18], "O107": [10.9, 4.15, 2.42], "S108": [6.41, 2.47, 8.88]}}, {"charge": "+1", "unpaired_electrons": 1, "carriers": "on or beside the defect", "formation_energy_in_r2scan_ev": 7.42, "correction_included_in_hse06_ev": -0.17, "bonds_of_the_added_S": "O at 1.46, O at 1.50, O at 1.52 Å", "atoms_with_most_spin": [{"atom": "S108", "spin": 0.34}, {"atom": "O49", "spin": 0.28, "from_the_added_atom_angstrom": 2.4, "bonds": "Hf at 1.96, Hf at 2.06 Å"}, {"atom": "O38", "spin": 0.12, "from_the_added_atom_angstrom": 1.5, "bonds": "S at 1.50, Hf at 2.28 Å"}, {"atom": "O75", "spin": 0.12, "from_the_added_atom_angstrom": 1.5, "bonds": "S at 1.52, Hf at 2.38, Hf at 2.45 Å"}], "unpaired_electrons_tried_in_either_method": [1], "starts": {"HSE06": 1, "r²SCAN": 31}, "largest_force_ev_per_angstrom": 0.029, "relaxed_positions_of_atoms_that_moved_over_0.15_angstrom": {"Hf4": [8.8, 0.26, 9.96], "Hf7": [9.99, 2.95, 8.08], "Hf8": [2.15, 3.43, 9.06], "Hf9": [10.6, 4.14, 4.46], "Hf12": [7.52, 6.38, 8.47], "Hf14": [2.92, 3.37, 5.38], "Hf18": [1.06, 6.37, 6.25], "Hf23": [6.77, 0.18, 1.32], "Hf29": [5.54, 1.45, 4.08], "Hf31": [6.87, 5.13, 0.54], "Hf33": [6.25, 4.11, 5.79], "Hf35": [8.35, 6.61, 5.17], "O36": [8.66, 4.25, 0.94], "O38": [5.67, 1.37, 9.56], "O39": [9.2, 5.53, 3.63], "O40": [1.14, 7.77, 4.92], "O43": [5.28, 10.28, 0.32], "O46": [3.86, 3.54, 10.13], "O47": [6.0, 7.53, 7.55], "O53": [10.69, -0.22, 9.24], "O55": [2.88, 6.79, 7.24], "O58": [9.31, 2.59, 3.62], "O60": [0.29, 4.11, 8.24], "O61": [4.8, 3.47, 4.17], "O64": [0.17, 5.47, 0.61], "O67": [4.52, 5.0, 6.14], "O68": [10.05, 1.18, 6.99], "O69": [9.48, 3.31, 6.04], "O70": [6.63, 8.09, 5.16], "O71": [6.53, 7.45, 10.15], "O72": [10.31, 2.25, -0.61], "O73": [5.47, 10.35, 7.38], "O74": [10.3, 5.94, 5.66], "O75": [7.82, 1.97, 8.63], "O76": [1.87, 3.21, 0.28], "O77": [7.28, 0.49, 3.29], "O80": [1.48, 4.8, 5.14], "O83": [7.47, 5.38, 6.66], "O85": [3.27, 4.59, 2.11], "O86": [3.98, 6.7, 4.08], "O87": [0.9, 1.72, 8.91], "O88": [6.65, 5.44, 4.29], "O89": [5.74, 3.86, 1.61], "O90": [4.12, 8.83, 2.06], "O91": [2.81, 3.18, 7.24], "O92": [9.07, 4.79, 8.72], "O94": [10.03, 9.91, 0.18], "O99": [5.8, 2.86, 7.62], "O102": [6.95, 2.26, 5.27], "O105": [8.1, 6.61, 1.21], "O107": [10.93, 4.15, 2.41], "S108": [6.41, 2.5, 8.89]}}, {"charge": "0", "unpaired_electrons": 0, "carriers": "on or beside the defect", "lowest_of_the_charges_tried_at_fermi_levels": "above 2.44 eV and below 4.28 eV", "formation_energy_in_r2scan_ev": 7.76, "bonds_of_the_added_S": "O at 1.49, O at 1.53, O at 1.58 Å", "other_minima": [{"uncorrected_energy_over_this_in_hse06_ev": 0.24, "unpaired_electrons": 0}], "unpaired_electrons_tried_in_either_method": [0, 2], "starts": {"HSE06": 2, "r²SCAN": 38}, "largest_force_ev_per_angstrom": 0.019, "relaxed_positions_of_atoms_that_moved_over_0.15_angstrom": {"Hf7": [9.95, 2.96, 8.08], "Hf8": [2.13, 3.44, 9.06], "Hf9": [10.56, 4.18, 4.46], "Hf13": [3.84, 2.86, 1.06], "Hf14": [2.9, 3.38, 5.38], "Hf16": [4.62, 7.03, 6.12], "Hf17": [9.77, 5.83, 1.73], "Hf18": [1.03, 6.38, 6.27], "Hf23": [6.76, 0.22, 1.33], "Hf29": [5.52, 1.48, 4.09], "Hf31": [6.84, 4.99, 0.44], "Hf33": [6.22, 4.09, 5.92], "O36": [8.64, 4.2, 0.96], "O38": [5.69, 1.25, 9.53], "O39": [9.14, 5.57, 3.6], "O40": [1.14, 7.77, 4.94], "O42": [5.68, 6.4, 1.48], "O43": [5.3, 10.28, 0.32], "O45": [1.11, 2.4, 4.75], "O46": [3.85, 3.49, 10.13], "O47": [5.97, 7.57, 7.5], "O49": [6.24, 5.23, 9.4], "O53": [10.7, -0.13, 9.23], "O55": [2.86, 6.81, 7.24], "O58": [9.32, 2.61, 3.63], "O60": [0.25, 4.12, 8.24], "O61": [4.77, 3.49, 4.2], "O66": [7.28, 9.28, 1.89], "O67": [4.48, 5.0, 6.18], "O68": [10.08, 1.22, 6.95], "O69": [9.44, 3.35, 6.05], "O71": [6.54, 7.81, 10.05], "O72": [10.33, 2.29, -0.57], "O73": [5.44, 10.33, 7.34], "O74": [10.27, 5.96, 5.65], "O75": [7.86, 1.86, 8.64], "O76": [1.86, 3.21, 0.29], "O77": [7.27, 0.53, 3.29], "O79": [7.43, 10.21, 10.42], "O80": [1.45, 4.81, 5.16], "O83": [7.44, 5.42, 6.7], "O85": [3.27, 4.6, 2.11], "O86": [3.99, 6.69, 4.05], "O87": [0.9, 1.74, 8.91], "O88": [6.61, 5.43, 4.36], "O89": [5.7, 3.79, 1.64], "O90": [4.13, 8.81, 2.05], "O91": [2.78, 3.17, 7.24], "O92": [9.02, 4.78, 8.77], "O99": [5.91, 2.92, 7.76], "O102": [6.93, 2.28, 5.28], "O105": [8.12, 6.54, 0.85], "O107": [10.91, 4.19, 2.41], "S108": [6.47, 2.48, 9.07]}}, {"charge": "−1", "unpaired_electrons": 1, "carriers": "on or beside the defect", "lowest_of_the_charges_tried_at_fermi_levels": "above 4.28 eV", "formation_energy_in_r2scan_ev": 11.17, "correction_included_in_hse06_ev": 0.29, "bonds_of_the_added_S": "O at 1.50, O at 1.57 Å", "atoms_with_most_spin": [{"atom": "S108", "spin": 0.58}, {"atom": "O99", "spin": 0.16, "from_the_added_atom_angstrom": 1.5, "bonds": "S at 1.50, Hf at 2.13 Å"}, {"atom": "O46", "spin": 0.13, "from_the_added_atom_angstrom": 1.6, "bonds": "S at 1.57, Hf at 2.28, Hf at 2.35 Å"}], "unpaired_electrons_tried_in_either_method": [1], "starts": {"HSE06": 1, "r²SCAN": 37}, "largest_force_ev_per_angstrom": 0.029, "relaxed_positions_of_atoms_that_moved_over_0.15_angstrom": {"Hf4": [8.78, 0.64, 9.7], "Hf7": [9.29, 3.56, 7.47], "Hf8": [1.78, 3.45, 8.89], "Hf9": [10.73, 3.98, 4.4], "Hf12": [7.2, 6.69, 8.48], "Hf13": [4.09, 2.61, 0.87], "Hf14": [2.94, 3.47, 5.21], "Hf20": [9.82, 2.72, 1.51], "Hf23": [6.77, 0.41, 1.19], "Hf25": [8.77, 1.3, 4.86], "Hf27": [0.99, -0.11, 7.8], "Hf29": [5.53, 1.38, 4.18], "Hf30": [8.53, 8.64, 0.29], "Hf31": [6.93, 5.16, 0.56], "Hf32": [4.65, 10.71, 9.31], "Hf33": [6.24, 4.12, 5.65], "Hf35": [8.12, 6.52, 5.19], "O38": [5.34, 1.3, 10.6], "O43": [5.33, 10.13, 0.48], "O45": [1.23, 2.38, 4.65], "O46": [3.97, 3.21, 9.47], "O47": [5.84, 8.07, 7.56], "O49": [6.24, 5.22, 9.51], "O51": [3.04, -0.07, 8.0], "O58": [9.28, 2.67, 3.5], "O60": [-0.19, 3.83, 8.84], "O65": [4.99, 1.14, 2.22], "O66": [7.39, 9.41, 1.86], "O67": [4.3, 5.07, 5.5], "O68": [10.05, 2.39, 5.96], "O69": [8.23, 4.46, 5.94], "O71": [6.49, 7.8, 10.15], "O72": [10.53, 2.26, -0.36], "O73": [5.67, 10.71, 7.48], "O75": [8.35, 2.05, 8.35], "O76": [2.18, 3.27, 0.14], "O77": [7.31, 0.59, 3.31], "O79": [7.4, 10.34, 10.27], "O80": [1.55, 4.88, 4.68], "O83": [6.41, 5.89, 6.68], "O84": [2.52, 1.55, 2.06], "O88": [6.68, 5.4, 4.08], "O92": [8.73, 5.24, 8.49], "O93": [8.35, 1.53, 0.76], "O99": [5.19, 3.42, 7.37], "O101": [1.8, 10.92, 5.71], "O102": [6.93, 2.19, 5.38], "O104": [3.32, 0.81, -0.15], "O105": [8.16, 6.71, 1.07], "S108": [5.28, 2.78, 8.72]}}]}